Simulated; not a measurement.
{"formula": "NiRh2Cu", "space_group": "I-4m2", "property": "a calculation that gave no result", "of": {"calculation": "the spins' linear response", "settings": {"transition": "Néel", "functional": "r2SCAN"}}, "method": {"name": "the spins' linear response, for the crystal as relaxed in r²SCAN", "program": "dft"}, "caution": "The crystal's structure or ground state is in some doubt; see the notes after the results.", "structure": {"cell": {"a": 3.654, "c": 7.453}, "sites": [["Ni", "2a", 0, 0, 0], ["Rh", "2b", 0, 0, 0.5], ["Rh", "2c", 0, 0.5, 0.25], ["Cu", "2d", 0, 0.5, 0.75]], "relaxed_in": "r²SCAN", "starting_structure": "a calculated one from the Alexandria database"}, "ground_state": {"method": "r²SCAN", "program": "dft", "energy_above_hull_meV_per_atom": 52, "magnetic_order": "antiferromagnetic", "kind_of_order_is_decided_in_this_method": false}, "notes_on_the_results": {"notes": ["The calculation in r²SCAN gave no ordering temperature. In this calculation the moments die, so there is nothing to couple.", "The remaining notes are on the crystal's structure and ground state.", "The magnetic order is undecided, since the lowest states are too close to rank with confidence. Only some starts reach its moments, and DFT often gives such a metal moments that the real one lacks, so this one's may not be real."]}, "run_times": {"this_calculation": ["r²SCAN single point (8 atoms, 144 k-points, spin-polarised, light settings): 14 s on 4 vCPUs (AMD EPYC)."]}}